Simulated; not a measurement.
{"formula": "MnPt3", "space_group": "Pm-3m", "property": "surface energy and work function", "of": {"face": "(1 1 0)", "termination": "half a plane of MnPt, with 2 Pt at 1.38 Å beneath it as cut"}, "method": {"name": "r²SCAN on a slab", "program": "dft", "known_error": "In our r²SCAN tests on four faces of Fe and Ni, work functions were 0.25 to 1.0 eV too low, and Fe's mean surface energy matched measurement; other magnets' are untested."}, "notes": ["The slab was started in the crystal's magnetic order, and no other was tried at the face.", "The surface stress is rough: in our test on one face of a metal, it went from 0.8 to 1.9 N/m with the mesh and the thickness.", "The moments are sizes, for each element's outermost atoms, however deep those lie. Each is within a sphere whose radius is about 0.4 of its atom's shortest bond, so a change in that bond at the face changes the value by that alone.", "The cut leaves half of one plane on each side, and a face that ends in a whole plane can have very different values.", "The cut breaks 27.8 Mn–Pt (2.76 Å) and 27.8 Pt–Pt (2.76 Å) bonds per nm², for the two new faces together.", "The slab is bare and stoichiometric. A learned potential (PET-OMat) chose its cut and starting positions, from which r²SCAN relaxed it. A reconstruction may have been missed, and no other thickness was tried.", "The values leave out spin–orbit coupling.", "The remaining notes are on the crystal's structure and ground state.", "r²SCAN can give a metal moments that are too large, or that the real one lacks, and can choose the wrong order."], "caution": "The crystal's structure or ground state is in some doubt; see the notes after the results.", "values": {"surface_energy_J_per_m2": 2.18, "work_function_eV": 4.84, "tensile_surface_stress_averaged_over_directions_N_per_m": 2.1, "outer_atoms_move_out_from_slab_middle_A": {"Mn": -0.12, "Pt": -0.19}, "moment_within_spheres_of_topmost_atoms_μB": {"Mn": 4.3}, "their_moment_within_spheres_in_the_crystal_μB": {"Mn": 4.06}}, "structure": {"cell": {"a": 3.909}, "sites": [["Mn", "1a", 0, 0, 0], ["Pt", "3c", 0, 0.5, 0.5]], "relaxed_in": "r²SCAN", "starting_structure": "a measured one from the Crystallography Open Database", "slab": {"atoms": 32, "thickness_A": 11.1, "surface_cell": {"a": 5.53, "b": 7.82, "gamma": 90.0}}}, "ground_state": {"method": "r²SCAN", "program": "dft", "energy_above_hull_meV_per_atom": 0, "magnetic_order": "ferromagnetic"}, "notes_on_the_results": {"notes": ["Another cut of this face gives 2.12 J/m², as the mean of its two sides.", "The remaining notes are on the crystal's structure and ground state.", "Learned potentials relaxed some other structures of this formula and put them higher, and DFT didn't calculate them, so one may still be lower."]}, "run_times": {"this_property": ["The learned potential PET-OMat, first guess at the structure, which DFT may not use (4 atoms): 10 s on 4 vCPUs (AMD EPYC).", "The learned potential PET-OMat, screening and relaxations of candidate slabs, 3 runs (at most 96 atoms): from 22 s (1 face) to 73 s (8 faces) on 16 vCPUs (Intel Xeon), summing to 2.0 min.", "r²SCAN relaxation in a fixed cell, 4 runs (spin-polarised, cell with vacuum): from 40 s (20 atoms, 49 k-points, 4 steps) to 11 min (32 atoms, 35 k-points, 4 steps) on 16 vCPUs (AMD EPYC), summing to 17 min.", "r²SCAN single point, 5 runs (spin-polarised): from 23 s (20 atoms, 100 k-points, cell with vacuum) to 6.5 min (32 atoms, 70 k-points, cell with vacuum) on 16 vCPUs (AMD EPYC), summing to 11 min.", "r²SCAN single point, 3 runs (4 atoms, spin-polarised): from 38 s (3,332 k-points) to 1.9 min (3,360 k-points) on 4 vCPUs (AMD EPYC), summing to 4.0 min.", "Together these used 8.3 vCPU-hours.", "These runs were for 4 cuts of its faces together."]}}